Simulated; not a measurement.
{"material": "amorphous Ge₅₀Si₁₄Se₂₁Te₁₅", "nominal_atomic_percent": {"Ge": 50.0, "Se": 21.0, "Si": 14.0, "Te": 15.0}, "how_its_cells_were_made": "A learned potential (a NEP) cooled 6 melts of about 100 atoms (starting temperature 1200 K) at 0.7 K/ps, under 0.3 GPa, and another, PET-MAD, annealed them. VASP, in r²SCAN+rVV10 without spin, then relaxed each glass's atoms and volume at 0 K. The melts were cooled under a load, which was chosen to bring six trial glasses near their measured densities. So fast a quench leaves more disorder than a real glass has, and the composition may really crystallise or unmix.", "cell": "Number 2 of 6. One cell's values scatter about the glass's.", "atoms_in_the_cell": {"Ge": 50, "Se": 21, "Si": 14, "Te": 15}, "structure": {"method": "A learned potential's quench, last relaxed in r²SCAN+rVV10 by our DFT code.", "cubic_cell_side_angstrom": 13.845, "positions_angstrom": {"Ge": [[13.55, 4.52, 6.87], [1.17, 8.8, 2.4], [1.08, 1.45, 12.84], [6.57, 13.16, 4.32], [0.96, 3.65, 0.88], [3.47, 10.36, 0.12], [9.11, 0.89, 10.22], [3.57, 1.25, 12.62], [2.82, 8.51, 4.18], [13.76, 6.99, 6.62], [3.4, 13.1, 6.24], [9.81, 8.13, 5.15], [4.43, 10.35, 3.96], [2.64, 3.27, 9.37], [0.22, 12.92, 12.81], [12.71, 12.74, 9.09], [6.61, 8.23, 7.99], [6.37, 7.51, 4.85], [11.85, 2.23, 0.26], [2.58, 8.75, 10.2], [8.11, 2.26, 13.09], [13.6, 10.66, 7.78], [6.38, 4.02, 12.94], [2.13, 13.49, 9.31], [12.75, 3.79, 4.55], [7.13, 5.07, 10.89], [5.03, 11.78, 9.95], [12.63, 1.81, 2.83], [10.61, 12.77, 10.48], [4.7, 1.98, 9.21], [4.53, 1.29, 6.9], [4.14, 11.21, 7.63], [3.79, 6.7, 9.82], [2.16, 4.21, 7.15], [8.46, 0.87, 7.82], [11.69, 7.35, 0.45], [12.14, 3.8, 8.9], [4.08, 12.75, 3.91], [5.11, 0.26, 10.91], [9.22, 6.03, 0.24], [6.13, 7.24, 10.24], [2.14, 9.82, 8.02], [6.74, 1.05, 6.04], [7.6, 11.25, 5.48], [3.47, 6.29, 7.43], [5.71, 9.87, 6.19], [10.23, 2.68, 11.69], [4.2, 10.05, 11.58], [12.31, 8.18, 5.0], [12.98, 7.42, 2.67]], "Se": [[5.87, 6.12, 6.86], [5.97, 8.59, 12.18], [10.56, 0.08, 0.4], [6.79, 5.81, 0.59], [4.72, 0.71, 0.83], [7.21, 3.05, 4.82], [11.98, 13.6, 3.9], [3.31, 4.41, 0.93], [12.0, 1.63, 7.55], [12.86, 10.45, 5.47], [9.69, 9.29, 11.43], [7.29, 11.19, 9.24], [10.01, 4.69, 7.79], [2.48, 8.2, 0.48], [0.76, 11.81, 10.68], [8.26, 13.51, 2.65], [8.85, 9.96, 3.89], [7.59, 12.14, 12.84], [8.94, 6.21, 3.92], [10.65, 9.5, 1.18], [0.56, 11.13, 2.46]], "Si": [[2.96, 13.61, 1.9], [10.48, 4.41, 3.79], [2.13, 8.03, 6.44], [3.99, 3.66, 12.76], [1.74, 11.98, 0.7], [11.1, 10.29, 12.96], [2.86, 4.9, 11.07], [9.99, 2.54, 7.03], [9.81, 0.29, 4.24], [7.34, 0.36, 11.81], [8.74, 11.34, 11.01], [9.44, 2.56, 4.81], [11.59, 12.61, 12.69], [0.45, 7.89, 10.87]], "Te": [[3.68, 3.16, 5.37], [0.67, 5.35, 3.3], [12.67, 8.11, 8.87], [13.42, 9.21, 12.88], [6.86, 3.44, 8.88], [9.23, 8.31, 7.68], [4.36, 6.58, 3.43], [1.45, 1.64, 2.86], [9.68, 12.65, 6.49], [9.71, 3.58, 1.39], [9.7, 5.36, 11.37], [5.63, 10.29, 1.62], [0.92, 13.47, 6.85], [0.48, 5.51, 11.78], [0.63, 1.74, 10.19]]}}, "density": {"method": "The volume that VASP's r²SCAN+rVV10 gave after the learned potential's quench.", "known_error": "It was about 4% under the measured density in 32 chalcogenide glasses and films.", "g_per_cm3": 4.75}, "thermal_conductivity": {"method": "Calculated by the harmonic theory of Allen and Feldman, in r²SCAN+rVV10 without spin, by our plane-wave PAW DFT code. That relaxed the cell's atoms again at its volume, to 0.003 eV/Å, and found its force constants by perturbation theory, at 300 eV and Γ. They were interpolated to 4×4×4 wavevectors. The long-ranged forces of the Born charges are left out in this cell, where the filled and empty levels at that k-point, which may be a defect's, lie within 0.5 eV, and the levels there are smeared by 0.05 eV. A mode's diffusivity sums its couplings to the others by the heat flux, and we gave that sum's delta function a Gaussian's standard deviation of 0.49 meV, which is four spacings of the lower half of the modes. The modes have Bose–Einstein statistics, and the structure is frozen at every temperature. Anharmonicity, the long free paths of sound waves, any electrons' heat and a film's interfaces are left out.", "known_error": "It usually reads low, and it failed its check on changes. For about 35 chalcogenide glasses and films at room temperature, it gave a median of about 0.75 of the measured value, and 0.6 to 1.15 for eight in ten. Most bulk selenides read about 0.7, as did Ge₂Sb₂Te₅, the best-measured film, while one laboratory's films and two Te-rich glasses mostly read high. It followed the changes among bulk Ge–Ga–Se glasses, but among like tellurides it did worse than assuming none. Other temperatures are unchecked, and many such glasses soften or crystallise below 600 K.", "at_300_k_w_per_m_k": 0.207, "along_x_y_and_z_at_300_k_w_per_m_k": [0.216, 0.21, 0.197], "by_temperature_w_per_m_k": {"100 K": 0.182, "150 K": 0.196, "200 K": 0.203, "250 K": 0.206, "300 K": 0.207, "400 K": 0.209, "500 K": 0.21, "600 K": 0.21}}, "run_times": ["r²SCAN+rVV10 relaxation, perturbation theory and Allen–Feldman sums in our DFT code (100 atoms): 893 s on 16 vCPUs (AMD EPYC)."]}